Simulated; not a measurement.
{"formula": "Cs2Pt3Po4", "space_group": "Fmmm", "property": "refractive index and optical absorption", "method": {"name": "r²SCAN+rVV10 by independent particles, moved to HSE06's gap, without excitons, local fields, phonons or spin–orbit coupling", "program": "dft", "known_error": "In our tests on 54 crystals with direct gaps over 1.2 eV, it missed the refractive index measured below the gap by 3% on average, while Abbe numbers were about a quarter too high, and absorption near the edge was often only half the measured."}, "notes": ["If p, d or f levels of Pt and Po form a band edge, spin–orbit coupling mixes them, which can brighten a weak or forbidden transition, though not one that parity forbids, and can shrink the spread between polarisations.", "The onsets share the error of HSE06's gap. In our tests on nine compounds of Pd, Pt or Ir without moments, none an oxide, fluoride or chloride, HSE06 missed the measured gap by 0.3 eV on average, either way.", "Coordinates of k are in the reciprocal axes of the conventional cell.", "The remaining notes are on the crystal's structure and ground state.", "Nearly all the compounds of Po from which the hull is built are copies of like elements' compounds, so a missing competing phase is likelier than usual.", "The ground state's two gaps alone don't show whether spin–orbit coupling has inverted the bands.", "Without spin–orbit coupling, the gap in r²SCAN+rVV10 of a compound of Pb, Bi or Po can be far wider than the real one, as it is in PbTe and Bi₂Te₃.", "With spin–orbit coupling a gap in r²SCAN+rVV10 is usually too narrow, unless the bands are inverted, so it needn't be nearer the real one than the gap without."], "caution": "Some of these results are doubtful; see the notes after them.", "structure": {"cell": {"a": 7.075, "b": 12.412, "c": 14.255}, "sites": [["Cs", "8i", 0, 0, 0.3679], ["Pt", "4a", 0, 0, 0], ["Pt", "8e", 0.25, 0.25, 0], ["Po", "16m", 0, 0.1661, 0.1241]], "relaxed_in": "r²SCAN+rVV10", "starting_structure": "a guess, made by putting other elements into another crystal's structure, with its cell estimated from like compounds, by learned potentials and a fit to DFT's volumes"}, "values": {"refractive_index_at_long_wavelengths": 3.26, "electronic_permittivity": 10.6, "refractive_index_at_589_nm": 4.2, "refractive_index_at_589_nm_by_polarisation": {"along a": 4.61, "along b": 4.13, "along c": 3.99}, "birefringence_at_long_wavelengths": 0.252, "birefringence_at_589_nm": 0.624, "abbe_number": null, "onset_of_direct_absorption_at_1_per_μm_eV": 1.17, "onset_above_band_gap_eV": 0.12, "onset_of_direct_absorption_at_10_per_μm_eV": 1.8, "direct_absorption_at_589_nm_per_μm": 25, "efficiency_of_an_ideal_solar_cell_0.5_μm_thick_by_direct_absorption_percent": 28.4}, "ground_state": {"method": "r²SCAN+rVV10", "program": "dft", "energy_above_hull_meV_per_atom": 28, "magnetic_order": "none"}, "notes_on_the_results": {"notes": ["Every transition is moved up by 0.40 eV, which makes the least direct gap 1.13 eV, as in HSE06. The band gap in HSE06 is 1.05 eV, and without phonons nothing is absorbed between the two.", "The transition across r²SCAN+rVV10's least direct gap, at a point near k = (0.69, 0, 0), is weak: its Kane energy 2|p|²/m is 0.23 eV, as a mean over polarisations (0.00 along a, 0.00 along b and 0.68 along c). The first transition at that point whose mean Kane energy is 1 eV or more lies 0.52 eV higher.", "Some polarisation reaches 1 per μm at 1.15 eV, and at 1.83 eV all of them do, a spread of 0.69 eV. By axis, it is first reached at 1.83 eV along a, 1.35 eV along b and 1.15 eV along c.", "Up to 8 eV, the mean ε₂, smoothed by 0.1 eV, has peaks of 15 at 2.4 eV and 10 at 3.7 eV.", "Light of 589 nm lies above the direct gap, so the index there is the real part of a complex one, which we haven't tested and which can change fast with the wavelength. The mean index doesn't rise from 656 nm to 486, where it is 4.22 and 3.21, so it has no Abbe number.", "Sunlight (AM1.5G) offers 45.5 mA/cm² above the band gap of 1.05 eV, of which a film 500 nm thick on a mirror, with no reflection at its front, absorbs 40.7 by direct transitions. With only the radiative loss of a perfect absorber with that gap, a film's efficiency would be 28.4%.", "Spin–orbit coupling, which is left out, narrows the least direct gap by 0.25 eV, and may move the onsets by as much.", "Spin–orbit coupling may invert these bands, which would make this spectrum's edge false."]}, "run_times": {"this_property": ["HSE06 single point with band energies (9 atoms, 4×4×4 k-mesh, bands at 6 k-points): 74 s on 16 vCPUs (Intel Xeon).", "r²SCAN+rVV10 single point with independent-particle optics, 2 runs (9 atoms, 5×5×5 k-mesh): 92 s (1 k-point for the optics, 31 empty bands) and 26 min (69 empty bands, k·p interpolation between the k-points) on 4 vCPUs (Intel Xeon).", "Together these used 2.2 vCPU-hours."]}}